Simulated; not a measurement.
{"formula": "Sm2CoScO6", "space_group": "P2_1/c", "property": "point defect", "of": {"defect": "Sc on Sm's site"}, "method": {"name": "HSE06 supercell at one k-point, with the atoms held where r²SCAN left them after a search in PBEsol, and corrected for its size", "program": "VASP 6.6.1, with our DFT code for the band gap and the permittivities, and pydefect 0.10.1 for the correction"}, "notes": ["Charges from +2 to −2 were calculated, in a supercell of 80 atoms whose images lie 10.8 Å apart. There, at one mean-value k-point, away from Γ, VASP relaxed 15 defect structures with PBEsol, and then, with r²SCAN, the best at each charge that the defect held. A relaxation stops, often at its first step in the second functional, once it is predicted to gain under 4 meV more in the first or 8 meV in the second, and that gain is counted. One that runs out of steps may have up to 50 meV left. The size correction (after Kumagai and Oba) uses a static permittivity of 17.7 to 19.8 by axis.", "Where Sc has a partly filled d or f shell, its levels are less sure, since its structures and spins come from semilocal functionals, and a hybrid too can misplace such a shell.", "An electron that might trap itself beside it wasn't sought. Only the nearest neighbours are listed, so longer bonds may be left out. The host's Co may turn high-spin beside a defect, which wasn't sought, so lower states may have been missed.", "HSE06 may make the gap of a non-magnetic compound of Co far too wide, as it does pyrite's by over 1 eV, so levels may lie nearer one edge or both than is given.", "The remaining notes are on the crystal's structure and ground state.", "Sm is calculated as trivalent, with its 4f electrons held in the core, so their moment and levels are left out. Its PAW file is pslibrary's, regenerated with an added f projector that was set by agreement with VASP.", "Sm's empty 4f level may really lie below the conduction band, and narrow the gap.", "The gap in r²SCAN is usually too narrow, unless a real 4f level lies inside it."], "caution": "Some of these results are doubtful; see the notes after them.", "values": {"host_band_gap_eV": 4.3, "stable_charges": null, "transition_levels": [{"charges": "+1/0", "above_valence_band_eV": null, "below_conduction_band_eV": null}]}, "structure": {"cell": {"a": 5.378, "b": 5.567, "c": 9.348, "beta": 124.58}, "sites": [["Sm", "4e", 0.2346, 0.0569, 0.7495], ["Co", "2a", 0, 0, 0], ["Sc", "2d", 0.5, 0, 0.5], ["O", "4e", 0.143, 0.2135, 0.4504], ["O", "4e", 0.2396, 0.6965, 0.4523], ["O", "4e", 0.3322, 0.0264, 0.2398]], "relaxed_in": "r²SCAN", "starting_structure": "a calculated one from the Alexandria database"}, "ground_state": {"method": "r²SCAN", "program": "our DFT code", "energy_above_hull_meV_per_atom": 9, "magnetic_order_without_4f_moments": "none"}, "notes_on_the_results": {"notes": ["VASP then ran HSE06 on two of the defect's structures and on the perfect cell, with the atoms held. Those are the states that were stable in r²SCAN or might become so, with any other spin that lay lowest in PBEsol but that neither of the two could hold, and the hybrid hasn't tested any other charge. The valence-band top is the perfect cell's highest level, moved by r²SCAN's step from its k-point to the true top, and the gap of 4.3 eV is HSE06's by our DFT code. The 4f electrons of Sm are held in the core, so any band edge, level or trapping that they would bring is left out.", "The study in r²SCAN has these doubts. A hole traps itself beside it by 0.44 eV, and in the perfect crystal by 0.42 eV, so the defect hardly binds it, and the energy and levels at a charge of +1 aren't counted. The hybrid ran only on its structures, so a level beside a charge of +1 isn't settled here either.", "As the Fermi level rises through the gap, the defect's charge seems to go from +1 to 0. (+1/0) isn't settled, and came out 0.77 eV above the valence-band top and 3.54 eV below the conduction-band bottom. No negative state was found to be stable in the gap.", "Counting from the valence-band top, the study from r²SCAN's energies, in the same gap, has (+1/0) at 0.44 eV. That study's energy at a charge of +1 isn't plain r²SCAN's, whose self-interaction tends to spread a carrier. The trapped hole's energy is taken from its orbital, as calculated in the same structure without that carrier. Not all of that study's levels are settled.", "At a charge of 0, it has 8 O at 2.14 to 2.82 Å, where Sm had 8 O at 2.32 to 2.72 Å. At a charge of +1, with one unpaired electron and 89% of the atoms' spin on one Co, it has 8 O at 2.17 to 2.90 Å, where Sm had 8 O at 2.32 to 2.72 Å.", "With self-interaction taken out, the study in r²SCAN traps a hole 0.44 eV from the valence-band top, at a charge of +1. Methods can differ by half an eV or more on such a carrier, even on one structure."], "on_the_method": {"known_error": "This sort of defect wasn't checked systematically, but donors' levels deeper than 0.1 eV were 0.3 eV from measured ones on average, and anion vacancies' 0.5 eV."}}, "run_times": {"this_property": ["Our DFT code, r²SCAN single point (20 atoms, 36 k-points): 12 s on 4 vCPUs (Intel Xeon).", "Our DFT code, HSE06 single point with band energies (20 atoms, 54 k-points, bands at 3 k-points): 1.9 min on 16 vCPUs (AMD EPYC).", "Our DFT code, r²SCAN single point with band energies (20 atoms, 90 k-points, bands at 4 k-points): 24 s on 4 vCPUs (Intel Xeon).", "Our DFT code, r²SCAN DFPT Γ-point phonons, permittivity and Born charges with their ground state (20 atoms, 72 k-points, 288-point k-mesh for the field's response in a reduced basis): 17 min on 16 vCPUs (Intel Xeon).", "pydefect, finite-size charge corrections, 22 runs: 2 to 5 s each on 4 vCPUs (AMD EPYC), summing to 63 s.", "Its runs, timed or not, include those on the perfect crystal, and the semilocal search for the defect's structures."]}}